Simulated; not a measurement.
{"material": "amorphous Si₇₁Y₂₉ oxynitride with 39% N", "nominal_atomic_percent": {"N": 23.72, "O": 37.1, "Si": 27.82, "Y": 11.36}, "how_its_cells_were_made": "The learned potential PET-MAD-S 1.6 cooled 6 melts of about 97 atoms (starting temperature 3800 to 4100 K) at 83 to 90 K/ps, with its pressure corrected to DFT's, to 45% of their starting temperature, and then to 300 K in a few ps. VASP, in r²SCAN+rVV10 without spin, then relaxed each glass's atoms and volume at 0 K. Springs kept the hot anions from pairing. So fast a quench leaves more disorder than a real glass has, and the composition may really crystallise or unmix.", "cell": "Number 4 of 6. One cell's values scatter about the glass's.", "atoms_in_the_cell": {"N": 23, "O": 36, "Si": 27, "Y": 11}, "structure": {"method": "A learned potential's quench, last relaxed in r²SCAN+rVV10 by our DFT code.", "cubic_cell_side_angstrom": 10.869, "positions_angstrom": {"N": [[5.92, 4.73, 1.54], [1.48, 6.34, 1.41], [8.41, 0.93, 6.11], [9.87, 0.08, 3.77], [4.0, 10.34, 3.49], [1.12, 3.98, 2.31], [6.12, 3.0, 6.18], [6.49, 7.38, 0.27], [8.8, 3.73, 6.65], [10.65, 2.62, 4.41], [1.73, 7.78, 10.08], [10.46, 5.49, 3.67], [6.93, 9.38, 2.3], [3.49, 0.64, 1.06], [1.16, 1.62, 10.35], [10.42, 5.05, 0.1], [0.93, 6.58, 7.2], [6.74, 10.16, 10.5], [8.38, 5.94, 1.78], [2.91, 8.69, 1.82], [2.17, 4.36, 10.33], [6.97, 9.62, 7.62], [2.55, 6.08, 3.94]], "O": [[3.81, 3.6, 3.46], [1.5, 8.52, 5.13], [5.18, 0.53, 8.57], [8.82, 8.8, 0.2], [1.71, 9.15, 7.69], [3.45, 7.5, 6.6], [9.95, 8.76, 6.91], [3.54, 1.4, 5.29], [5.71, 0.16, 5.72], [2.79, 10.36, 9.63], [6.67, 5.62, 6.81], [7.89, 5.2, 4.52], [5.69, 8.24, 4.9], [7.9, 4.04, 10.68], [8.02, 2.48, 4.31], [4.73, 5.11, 5.26], [9.41, 0.85, 9.43], [9.27, 3.46, 2.06], [8.5, 7.57, 3.88], [1.32, 3.34, 8.0], [9.26, 6.31, 6.54], [6.19, 6.95, 2.99], [5.01, 8.71, 9.16], [10.71, 8.88, 2.35], [2.17, 3.84, 5.36], [4.25, 4.2, 7.65], [3.89, 6.79, 0.07], [3.29, 2.11, 9.39], [9.71, 7.4, 9.02], [10.24, 0.42, 1.07], [0.26, 9.95, 9.86], [1.46, 0.12, 2.67], [5.62, 1.53, 3.45], [5.11, 6.33, 8.81], [7.76, 9.5, 4.93], [6.01, 2.19, 0.36]], "Si": [[10.48, 3.73, 3.14], [2.55, 7.53, 0.7], [1.66, 9.26, 9.3], [8.16, 5.19, 6.19], [5.44, 4.48, 6.62], [2.78, 0.9, 10.44], [1.86, 7.92, 6.6], [1.26, 5.68, 2.97], [6.48, 3.65, 0.46], [10.65, 0.64, 10.39], [3.27, 4.71, 4.53], [7.24, 10.48, 6.12], [1.1, 4.77, 0.67], [9.05, 4.6, 0.85], [5.97, 10.11, 9.01], [4.74, 0.6, 4.47], [2.94, 10.33, 2.16], [5.19, 7.33, 10.08], [10.73, 10.5, 2.39], [9.34, 1.43, 4.54], [7.28, 8.94, 0.69], [1.81, 2.96, 9.48], [7.76, 2.53, 6.05], [10.24, 7.26, 7.51], [6.93, 8.42, 3.73], [6.65, 6.27, 1.59], [8.84, 6.06, 3.43]], "Y": [[6.02, 3.64, 3.66], [10.09, 8.94, 4.7], [2.12, 2.15, 3.71], [5.59, 7.75, 7.04], [0.24, 4.25, 6.38], [8.92, 9.66, 8.94], [4.27, 1.89, 7.33], [5.73, 0.37, 1.51], [2.85, 5.82, 8.76], [3.61, 8.1, 4.04], [10.43, 7.42, 0.29]]}}, "density": {"method": "The volume that VASP's r²SCAN+rVV10 gave after the learned potential's quench.", "known_error": "It was 4% from the measured density (root mean square) in 45 oxide glasses and dense films.", "g_per_cm3": 3.41}, "thermal_conductivity": {"method": "Calculated by the harmonic theory of Allen and Feldman, in r²SCAN+rVV10 without spin, by our plane-wave PAW DFT code. That relaxed the cell's atoms again at its volume, to 0.003 eV/Å, and found its force constants by perturbation theory, at 500 eV and Γ. They were interpolated to 4×4×4 wavevectors, with the long-ranged forces of the Born charges. A mode's diffusivity sums its couplings to the others by the heat flux, and we gave that sum's delta function a Gaussian's standard deviation of 1.5 meV, which is four spacings of the lower half of the modes. The modes have Bose–Einstein statistics, and the structure is frozen at every temperature. Anharmonicity, the long free paths of sound waves, any electrons' heat and a film's interfaces are left out.", "known_error": "It usually reads low, and it failed its check on films. For about 55 bulk oxide glasses at room temperature, it gave a median 0.8 of the measured value, and 0.65 to 1.1 for eight in ten. About a quarter of those were measured as diffusivities, which we multiplied by our own heat capacities. For 19 oxide and nitride films the median was 0.8 too, but that range was 0.5 to 1.6, and it predicted the changes between one laboratory's films no better than assuming none. In–Zn and In–Ga–Zn oxides read 0.45 to 0.75, and no oxide of Hf or Zr could be checked. Other temperatures are nearly unchecked, and the cold values can be much lower still, as Si₃N₄'s was at 100 K.", "at_300_k_w_per_m_k": 0.752, "along_x_y_and_z_at_300_k_w_per_m_k": [0.771, 0.746, 0.74], "by_temperature_w_per_m_k": {"100 K": 0.364, "150 K": 0.51, "200 K": 0.616, "250 K": 0.693, "300 K": 0.752, "400 K": 0.832, "500 K": 0.882, "600 K": 0.913}}, "dielectric_response": {"method": "Perturbation theory in r²SCAN+rVV10 by our DFT code, on a shifted 2×2×2 mesh, with the ions' part from the harmonic modes at Γ. One soft mode can dominate that part in a cell.", "known_error": "These weren't themselves checked against measurements. In 356 oxide cells both constants were a median 2% above those of a method in VASP, whose static constant erred by about 25% against measured oxides. That one was 1.6 to 1.8 times too high for five of nine films with much La or Zr, and only 0.4 to 0.6 of the four highest measured constants, those of Nb₂O₅, SrTa₂O₆, LaLuO₃ and a bismuth borate.", "electronic_dielectric_constant": 3.32, "static_dielectric_constant": 9.06, "mean_born_charges_e": {"N": -2.29, "O": -1.97, "Si": 3.09, "Y": 3.67}}, "run_times": ["r²SCAN+rVV10 relaxation, perturbation theory with a field and Allen–Feldman sums in our DFT code (97 atoms): 460 s on 16 vCPUs (AMD EPYC)."]}